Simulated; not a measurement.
{"formula": "Hg2Cr2TaS6", "space_group": "C2/m", "property": "band gap", "method": {"name": "HSE06, without phonons or spin–orbit coupling", "program": "dft", "known_error": "In our tests HSE06 left no gap in two magnets that are measured to have one of about 1 eV or more."}, "notes": ["The calculation keeps the crystal's symmetry, so it could miss a gap that needs orbitals or charges to order, or atoms to pair.", "The remaining notes are on the crystal's structure and ground state.", "Without a U, r²SCAN+rVV10 can turn an insulating sulfide or selenide with moments into a metal, as r²SCAN did GaV₄S₈ in our tests, though most such metals had no gap in HSE06 either.", "r²SCAN+rVV10 can give a metal moments that are too large, or that the real one lacks, and can choose the wrong order."], "values": {"band_gap_eV": 0.0}, "structure": {"cell": {"a": 5.748, "b": 9.966, "c": 8.728, "beta": 100.89}, "sites": [["Hg", "4g", 0, 0.156, 0], ["Cr", "4h", 0, 0.333, 0.5], ["Ta", "2c", 0, 0, 0.5], ["S", "4i", 0.2931, 0, 0.3322], ["S", "8j", 0.2185, 0.17, 0.6682]], "relaxed_in": "r²SCAN+rVV10", "starting_structure": "a calculated one from the Alexandria database"}, "ground_state": {"method": "r²SCAN+rVV10", "program": "dft", "energy_above_hull_meV_per_atom": 112, "band_gap_eV": 0.0, "band_gap_with_spin_orbit_eV": 0.0, "magnetic_order": "antiferromagnetic"}, "notes_on_the_results": {"notes": ["The remaining notes are on the crystal's structure and ground state.", "The ground state's Fermi level lies about 0.7 eV below a gap of about 0.7 eV, with 1 hole between them for every 11 atoms."]}, "run_times": {"this_property": ["HSE06 single point with band energies, 2 runs (11 atoms, 75 k-points, bands at 11 k-points, spin-polarised): 2.0 to 2.8 min each on 16 vCPUs (Intel Xeon).", "PBEsol+U single point, 6 runs (11 atoms, 12 k-points, spin-polarised): 12 to 17 s each on 4 vCPUs (Intel Xeon), summing to 87 s.", "PBEsol+U search for the lowest filling of the orbitals (11 atoms, 12 k-points, spin-polarised, light settings): 16 s on 4 vCPUs (Intel Xeon).", "Together these used 83 vCPU-minutes."]}}